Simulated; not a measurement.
{"formula": "Ca3SnO", "space_group": "Pm-3m", "property": "vacancy", "of": {"defect": "Sn vacancy", "charge": 0}, "method": {"name": "r²SCAN supercell, relaxed in a fixed cell", "program": "dft", "known_error": "In 25 pure metals the vacancy's energy was 0.3 eV from the measured one on average and up to 1.1 eV off, and five vacancies other than O's in compounds with a gap were 0.2 to 1.1 eV too low; no alloy or metallic compound was checked, and of magnetic compounds only two oxides, whose O vacancies were 0.3 and 0.9 eV too high."}, "notes": ["Only the neutral defect was calculated, though in a crystal with a gap a charged one may cost less.", "The values leave out spin–orbit coupling.", "The remaining notes are on the crystal's structure and ground state.", "With spin–orbit coupling a gap in r²SCAN is usually too narrow, so it needn't be nearer the real one than the gap without."], "caution": "The crystal's structure or ground state is in some doubt; see the notes after the results.", "structure": {"cell": {"a": 4.817}, "sites": [["Ca", "3c", 0, 0.5, 0.5], ["Sn", "1a", 0, 0, 0], ["O", "1b", 0.5, 0.5, 0.5]], "relaxed_in": "r²SCAN", "starting_structure": "a measured one from the Crystallography Open Database"}, "values": {"formation_energy_with_its_atom_put_in_its_element_eV": null, "element_as": null, "change_of_net_moment_muB": null}, "ground_state": {"method": "r²SCAN", "program": "dft", "energy_above_hull_meV_per_atom": 0, "magnetic_order": "none"}, "notes_on_the_results": {"notes": ["Its energy isn't settled. The electrons or holes that it frees crowd the bands of so small a supercell, which can make its energy far too high. In a supercell of 60 atoms that repeats every 11.8 Å, the calculation gave 3.88 eV for the vacancy, against grey Sn (space group Fd-3m). That is after 0.69 eV was taken off, by an estimate, for electrons or holes that crowd the bands. A lone vacancy's energy in this crystal may be very different, so nothing here counts as a value. A learned potential (PET-OMat) gave DFT its first guess.", "The remaining notes are on the crystal's structure and ground state.", "In r²SCAN, a gap as narrow as this crystal's is often half the real one, or less."]}, "run_times": {"this_property": ["The learned potential PET-OMat, relaxations of a supercell with a vacancy (59 atoms, 1 defect position): 27 s on 16 vCPUs (Intel Xeon).", "r²SCAN relaxation in a fixed cell, 3 runs (8 k-points): from 79 s (60 atoms, 3 steps) to 2.4 min (59 atoms, spin-polarised, 3 steps) on 16 vCPUs, summing to 6.1 min.", "r²SCAN single point, 4 runs (59 atoms): from 15 s (8 k-points) to 87 s (8 k-points, spin-polarised) on 16 vCPUs, summing to 3.9 min.", "r²SCAN single point, 2 runs (5 atoms): 4 s (96 k-points) and 4 s (432 k-points) on 4 vCPUs (Intel Xeon).", "Together these used 2.8 vCPU-hours.", "Its runs, timed or not, include those on the perfect crystal, but not any shared ones behind its element's energy."]}}